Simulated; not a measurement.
{"series": "the step the O vacancy + H₂ → 2 H on its cations, at the O vacancy of amorphous La₂O₃ in a stack of amorphous La₂O₃ on amorphous SiO₂, by its depth at interface 1, amorphous La₂O₃ under amorphous SiO₂", "what_changes": "its depth, and with it the local bonds and strain, which differ from site to site", "about": "These values are gathered from the members' own records, and the series may have further members that aren't given here. A pair of members is compared in the methods that have both. The methods disagree on it if two put it in opposite orders, each by more than any stated margin, and it's otherwise too close to tell if one is within that margin. Signs are counted likewise. A percentage is null where the mean size is within the margin. Agreement between methods doesn't show that they're right.", "quantities": [{"quantity": "the barrier from the start, in eV", "methods_and_checks": ["Plane-wave PAW DFT, with waves that fade out about a cutoff of 510 eV and end at 561, the one k-point (¼, ¼, ¼) and 0.01 eV of Gaussian smearing. A learned potential proposed each route, and r²SCAN and HSE06 each relaxed its ends and its elastic band, unless a member's note says otherwise. The other hybrids are single points on HSE06's path, and the other functionals on r²SCAN's. Each member has its own lowest route, so the partner atoms can differ, as well as what the series changes. A route has a start and an end. Each is this route's own local minimum, with the reactants or the products side by side, and their lowest form can lie well under it. A site alone was relaxed once from the clean stack's structure, with no search for lower forms. Against 10 measured activation energies of H₂'s reaction with dangling bonds and of the H's loss, with zero-point terms, HSE06 was 0.35 eV off on average (16% of their size). That missed our marks, but beat predicting no change between like cases. The others' mean misses were: HISS 0.36 eV (17%), r²SCAN 0.39 eV (18%). At the Si and Ge of a channel, its barriers counted from H₂ in the gas were on average 0.33 eV too low (21%), and its energies to free an H atom 0.48 eV too high (18%). Some of the measured barriers count from H₂ dissolved in the oxide, which could move that first error by 0.1 eV (6%) either way. Those are all in Si, SiGe, SiC or SiO₂, and no other material's, passivant's or step's energy was checked."], "members": [{"member": "at a depth of 1.8 Å (O45, which was bonded to four La)", "note": "In HSE06 O126 has left its own site at the start, and lies 0.2 Å from the vacancy's. So the vacancy has moved, and the energies that use the start include that move. In HSE06 and r²SCAN the top is that of the reactants' approach, and H196–H197 breaks between later images, so no rates are given. In r²SCAN another route's end, with the products placed otherwise, lies 0.18 eV under this one's, so the barrier from there is that much higher. The two paths differ in whether La17–O142 changes, so some of the functionals' spread may come from that.", "HSE06": 0.25, "HISS": 0.22, "r²SCAN": 0.21, "r²SCAN+rVV10": 0.19, "RPBE": 0.26}, {"member": "at a depth of 2.4 Å (O62, which was bonded to four La)", "note": "In HSE06 and r²SCAN the start reacted as it relaxed, so it was relaxed again with La15–H196, La12–H197 and La24–H196 held apart, at about a learned potential's distance. It is no minimum, and energies that count from it depend on that distance. In HSE06 and r²SCAN the program warned that the band's barrier is doubtful. In HSE06 and r²SCAN no point of the path is higher than its start, which stands for the top. The two paths differ in whether La19–O177 changes, so some of the functionals' spread may come from that.", "HSE06": 0.0, "HISS": 0.0, "r²SCAN": 0.0, "r²SCAN+rVV10": 0.0, "RPBE": 0.0}, {"member": "at a depth of 3.1 Å (O126, which was bonded to four La)", "note": "The two paths differ in whether La3–O134, La15–H196, La16–O87 and La20–H197 change, so some of the functionals' spread may come from that.", "HSE06": 0.0, "HISS": 0.01, "r²SCAN": 0.0, "r²SCAN+rVV10": 0.0, "RPBE": 0.0}], "agreement": {"margin": 0.05, "all methods": {"on_each_member's_sign": {"agree": 1, "disagree": 0, "too_close_to_tell": 2}, "on_each_pair's_order": {"agree": 2, "disagree": 0, "too_close_to_tell": 1}}, "HISS against HSE06": {"on_each_member's_sign": {"agree": 1, "disagree": 0, "too_close_to_tell": 2}, "on_each_pair's_order": {"agree": 2, "disagree": 0, "too_close_to_tell": 1}, "mean_difference": -0.00667, "mean_absolute_difference_as_percent_of_the_mean_size": 16.0, "mean_absolute_difference_in_changes_between_members_as_percent_of_their_mean_size": 16.0}, "r²SCAN against HSE06": {"on_each_member's_sign": {"agree": 1, "disagree": 0, "too_close_to_tell": 2}, "on_each_pair's_order": {"agree": 2, "disagree": 0, "too_close_to_tell": 1}, "mean_difference": -0.0133, "mean_absolute_difference_as_percent_of_the_mean_size": 16.0, "mean_absolute_difference_in_changes_between_members_as_percent_of_their_mean_size": 16.0}, "r²SCAN+rVV10 against HSE06": {"on_each_member's_sign": {"agree": 1, "disagree": 0, "too_close_to_tell": 2}, "on_each_pair's_order": {"agree": 2, "disagree": 0, "too_close_to_tell": 1}, "mean_difference": -0.02, "mean_absolute_difference_as_percent_of_the_mean_size": 24.0, "mean_absolute_difference_in_changes_between_members_as_percent_of_their_mean_size": 24.0}, "RPBE against HSE06": {"on_each_member's_sign": {"agree": 1, "disagree": 0, "too_close_to_tell": 2}, "on_each_pair's_order": {"agree": 2, "disagree": 0, "too_close_to_tell": 1}, "mean_difference": 0.00333, "mean_absolute_difference_as_percent_of_the_mean_size": 4.0, "mean_absolute_difference_in_changes_between_members_as_percent_of_their_mean_size": 4.0}}}, {"quantity": "the reverse barrier, in eV", "methods_and_checks": ["Plane-wave PAW DFT, with waves that fade out about a cutoff of 510 eV and end at 561, the one k-point (¼, ¼, ¼) and 0.01 eV of Gaussian smearing. A learned potential proposed each route, and r²SCAN and HSE06 each relaxed its ends and its elastic band, unless a member's note says otherwise. The other hybrids are single points on HSE06's path, and the other functionals on r²SCAN's. Each member has its own lowest route, so the partner atoms can differ, as well as what the series changes. A route has a start and an end. Each is this route's own local minimum, with the reactants or the products side by side, and their lowest form can lie well under it. A site alone was relaxed once from the clean stack's structure, with no search for lower forms. Against 10 measured activation energies of H₂'s reaction with dangling bonds and of the H's loss, with zero-point terms, HSE06 was 0.35 eV off on average (16% of their size). That missed our marks, but beat predicting no change between like cases. The others' mean misses were: HISS 0.36 eV (17%), r²SCAN 0.39 eV (18%). At the Si and Ge of a channel, its barriers counted from H₂ in the gas were on average 0.33 eV too low (21%), and its energies to free an H atom 0.48 eV too high (18%). Some of the measured barriers count from H₂ dissolved in the oxide, which could move that first error by 0.1 eV (6%) either way. Those are all in Si, SiGe, SiC or SiO₂, and no other material's, passivant's or step's energy was checked."], "members": [{"member": "at a depth of 1.8 Å (O45, which was bonded to four La)", "note": "In HSE06 O126 has left its own site at the start, and lies 0.2 Å from the vacancy's. So the vacancy has moved, and the energies that use the start include that move. In HSE06 and r²SCAN the top is that of the reactants' approach, and H196–H197 breaks between later images, so no rates are given. In r²SCAN another route's end, with the products placed otherwise, lies 0.18 eV under this one's, so the barrier from there is that much higher. The two paths differ in whether La17–O142 changes, so some of the functionals' spread may come from that.", "HSE06": 2.7, "HISS": 2.8, "r²SCAN": 2.47, "r²SCAN+rVV10": 2.4, "RPBE": 2.41}, {"member": "at a depth of 2.4 Å (O62, which was bonded to four La)", "note": "In HSE06 and r²SCAN the start reacted as it relaxed, so it was relaxed again with La15–H196, La12–H197 and La24–H196 held apart, at about a learned potential's distance. It is no minimum, and energies that count from it depend on that distance. In HSE06 and r²SCAN the program warned that the band's barrier is doubtful. In HSE06 and r²SCAN no point of the path is higher than its start, which stands for the top. The two paths differ in whether La19–O177 changes, so some of the functionals' spread may come from that.", "HSE06": 1.74, "HISS": 1.82, "r²SCAN": 1.66, "r²SCAN+rVV10": 1.59, "RPBE": 1.65}, {"member": "at a depth of 3.1 Å (O126, which was bonded to four La)", "note": "The two paths differ in whether La3–O134, La15–H196, La16–O87 and La20–H197 change, so some of the functionals' spread may come from that.", "HSE06": 2.62, "HISS": 2.78, "r²SCAN": 2.44, "r²SCAN+rVV10": 2.38, "RPBE": 2.3}], "agreement": {"margin": 0.05, "all methods": {"on_each_member's_sign": {"agree": 3, "disagree": 0}, "on_each_pair's_order": {"agree": 2, "disagree": 0, "too_close_to_tell": 1}}, "HISS against HSE06": {"on_each_member's_sign": {"agree": 3, "disagree": 0}, "on_each_pair's_order": {"agree": 2, "disagree": 0, "too_close_to_tell": 1}, "mean_difference": 0.113, "mean_absolute_difference_as_percent_of_the_mean_size": 4.8, "mean_absolute_difference_in_changes_between_members_as_percent_of_their_mean_size": 8.3}, "r²SCAN against HSE06": {"on_each_member's_sign": {"agree": 3, "disagree": 0}, "on_each_pair's_order": {"agree": 2, "disagree": 0, "too_close_to_tell": 1}, "mean_difference": -0.163, "mean_absolute_difference_as_percent_of_the_mean_size": 6.9, "mean_absolute_difference_in_changes_between_members_as_percent_of_their_mean_size": 15.6}, "r²SCAN+rVV10 against HSE06": {"on_each_member's_sign": {"agree": 3, "disagree": 0}, "on_each_pair's_order": {"agree": 2, "disagree": 0, "too_close_to_tell": 1}, "mean_difference": -0.23, "mean_absolute_difference_as_percent_of_the_mean_size": 9.8, "mean_absolute_difference_in_changes_between_members_as_percent_of_their_mean_size": 15.6}, "RPBE against HSE06": {"on_each_member's_sign": {"agree": 3, "disagree": 0}, "on_each_pair's_order": {"agree": 3, "disagree": 0}, "mean_difference": -0.233, "mean_absolute_difference_as_percent_of_the_mean_size": 9.9, "mean_absolute_difference_in_changes_between_members_as_percent_of_their_mean_size": 24.0}}}, {"quantity": "the reaction energy, in eV", "methods_and_checks": ["Plane-wave PAW DFT, with waves that fade out about a cutoff of 510 eV and end at 561, the one k-point (¼, ¼, ¼) and 0.01 eV of Gaussian smearing. A learned potential proposed each route, and r²SCAN and HSE06 each relaxed its ends and its elastic band, unless a member's note says otherwise. The other hybrids are single points on HSE06's path, and the other functionals on r²SCAN's. Each member has its own lowest route, so the partner atoms can differ, as well as what the series changes. A route has a start and an end. Each is this route's own local minimum, with the reactants or the products side by side, and their lowest form can lie well under it. A site alone was relaxed once from the clean stack's structure, with no search for lower forms. Against 10 measured activation energies of H₂'s reaction with dangling bonds and of the H's loss, with zero-point terms, HSE06 was 0.35 eV off on average (16% of their size). That missed our marks, but beat predicting no change between like cases. The others' mean misses were: HISS 0.36 eV (17%), r²SCAN 0.39 eV (18%). At the Si and Ge of a channel, its barriers counted from H₂ in the gas were on average 0.33 eV too low (21%), and its energies to free an H atom 0.48 eV too high (18%). Some of the measured barriers count from H₂ dissolved in the oxide, which could move that first error by 0.1 eV (6%) either way. Those are all in Si, SiGe, SiC or SiO₂, and no other material's, passivant's or step's energy was checked."], "members": [{"member": "at a depth of 1.8 Å (O45, which was bonded to four La)", "note": "In HSE06 O126 has left its own site at the start, and lies 0.2 Å from the vacancy's. So the vacancy has moved, and the energies that use the start include that move. In HSE06 and r²SCAN the top is that of the reactants' approach, and H196–H197 breaks between later images, so no rates are given. In r²SCAN another route's end, with the products placed otherwise, lies 0.18 eV under this one's, so the barrier from there is that much higher. The two paths differ in whether La17–O142 changes, so some of the functionals' spread may come from that.", "HSE06": -2.45, "HISS": -2.58, "r²SCAN": -2.26, "r²SCAN+rVV10": -2.21, "RPBE": -2.15}, {"member": "at a depth of 2.4 Å (O62, which was bonded to four La)", "note": "In HSE06 and r²SCAN the start reacted as it relaxed, so it was relaxed again with La15–H196, La12–H197 and La24–H196 held apart, at about a learned potential's distance. It is no minimum, and energies that count from it depend on that distance. In HSE06 and r²SCAN the program warned that the band's barrier is doubtful. In HSE06 and r²SCAN no point of the path is higher than its start, which stands for the top. The two paths differ in whether La19–O177 changes, so some of the functionals' spread may come from that.", "HSE06": -1.74, "HISS": -1.82, "r²SCAN": -1.66, "r²SCAN+rVV10": -1.59, "RPBE": -1.65}, {"member": "at a depth of 3.1 Å (O126, which was bonded to four La)", "note": "The two paths differ in whether La3–O134, La15–H196, La16–O87 and La20–H197 change, so some of the functionals' spread may come from that.", "HSE06": -2.62, "HISS": -2.78, "r²SCAN": -2.44, "r²SCAN+rVV10": -2.38, "RPBE": -2.3}], "agreement": {"margin": 0.05, "all methods": {"on_each_member's_sign": {"agree": 3, "disagree": 0}, "on_each_pair's_order": {"agree": 3, "disagree": 0}}, "HISS against HSE06": {"on_each_member's_sign": {"agree": 3, "disagree": 0}, "on_each_pair's_order": {"agree": 3, "disagree": 0}, "mean_difference": -0.123, "mean_absolute_difference_as_percent_of_the_mean_size": 5.4, "mean_absolute_difference_in_changes_between_members_as_percent_of_their_mean_size": 9.1}, "r²SCAN against HSE06": {"on_each_member's_sign": {"agree": 3, "disagree": 0}, "on_each_pair's_order": {"agree": 3, "disagree": 0}, "mean_difference": 0.15, "mean_absolute_difference_as_percent_of_the_mean_size": 6.6, "mean_absolute_difference_in_changes_between_members_as_percent_of_their_mean_size": 12.5}, "r²SCAN+rVV10 against HSE06": {"on_each_member's_sign": {"agree": 3, "disagree": 0}, "on_each_pair's_order": {"agree": 3, "disagree": 0}, "mean_difference": 0.21, "mean_absolute_difference_as_percent_of_the_mean_size": 9.3, "mean_absolute_difference_in_changes_between_members_as_percent_of_their_mean_size": 10.2}, "RPBE against HSE06": {"on_each_member's_sign": {"agree": 3, "disagree": 0}, "on_each_pair's_order": {"agree": 3, "disagree": 0}, "mean_difference": 0.237, "mean_absolute_difference_as_percent_of_the_mean_size": 10.4, "mean_absolute_difference_in_changes_between_members_as_percent_of_their_mean_size": 26.1}}}, {"quantity": "the top's height over the separated reactants, with the site neutral, any molecule in the gas and any carrier at the band edge of amorphous La₂O₃, in eV", "methods_and_checks": ["Plane-wave PAW DFT, with waves that fade out about a cutoff of 510 eV and end at 561, the one k-point (¼, ¼, ¼) and 0.01 eV of Gaussian smearing. A learned potential proposed each route, and r²SCAN and HSE06 each relaxed its ends and its elastic band, unless a member's note says otherwise. The other hybrids are single points on HSE06's path, and the other functionals on r²SCAN's. Each member has its own lowest route, so the partner atoms can differ, as well as what the series changes. A route has a start and an end. Each is this route's own local minimum, with the reactants or the products side by side, and their lowest form can lie well under it. A site alone was relaxed once from the clean stack's structure, with no search for lower forms. Against 10 measured activation energies of H₂'s reaction with dangling bonds and of the H's loss, with zero-point terms, HSE06 was 0.35 eV off on average (16% of their size). That missed our marks, but beat predicting no change between like cases. The others' mean misses were: HISS 0.36 eV (17%), r²SCAN 0.39 eV (18%). At the Si and Ge of a channel, its barriers counted from H₂ in the gas were on average 0.33 eV too low (21%), and its energies to free an H atom 0.48 eV too high (18%). Some of the measured barriers count from H₂ dissolved in the oxide, which could move that first error by 0.1 eV (6%) either way. Those are all in Si, SiGe, SiC or SiO₂, and no other material's, passivant's or step's energy was checked."], "members": [{"member": "at a depth of 1.8 Å (O45, which was bonded to four La)", "note": "In HSE06 O126 has left its own site at the start, and lies 0.2 Å from the vacancy's. So the vacancy has moved, and the energies that use the start include that move. In HSE06 and r²SCAN the top is that of the reactants' approach, and H196–H197 breaks between later images, so no rates are given. In r²SCAN another route's end, with the products placed otherwise, lies 0.18 eV under this one's, so the barrier from there is that much higher. The two paths differ in whether La17–O142 changes, so some of the functionals' spread may come from that.", "HSE06": 0.56, "HISS": 0.47, "r²SCAN": 0.24, "r²SCAN+rVV10": 0.08, "RPBE": 0.73}, {"member": "at a depth of 2.4 Å (O62, which was bonded to four La)", "note": "In HSE06 and r²SCAN the start reacted as it relaxed, so it was relaxed again with La15–H196, La12–H197 and La24–H196 held apart, at about a learned potential's distance. It is no minimum, and energies that count from it depend on that distance. In HSE06 and r²SCAN the program warned that the band's barrier is doubtful. In HSE06 and r²SCAN no point of the path is higher than its start, which stands for the top. The two paths differ in whether La19–O177 changes, so some of the functionals' spread may come from that.", "HSE06": 0.26, "HISS": 0.22, "r²SCAN": 0.14, "r²SCAN+rVV10": 0.04, "RPBE": 0.44}], "agreement": {"margin": 0.05, "all methods": {"on_each_member's_sign": {"agree": 1, "disagree": 0, "too_close_to_tell": 1}, "on_each_pair's_order": {"agree": 0, "disagree": 0, "too_close_to_tell": 1}}, "HISS against HSE06": {"on_each_member's_sign": {"agree": 2, "disagree": 0}, "on_each_pair's_order": {"agree": 1, "disagree": 0}, "mean_difference": -0.065, "mean_absolute_difference_as_percent_of_the_mean_size": 15.9, "mean_absolute_difference_in_changes_between_members_as_percent_of_their_mean_size": 16.7}, "r²SCAN against HSE06": {"on_each_member's_sign": {"agree": 2, "disagree": 0}, "on_each_pair's_order": {"agree": 1, "disagree": 0}, "mean_difference": -0.22, "mean_absolute_difference_as_percent_of_the_mean_size": 53.7, "mean_absolute_difference_in_changes_between_members_as_percent_of_their_mean_size": 66.7}, "r²SCAN+rVV10 against HSE06": {"on_each_member's_sign": {"agree": 1, "disagree": 0, "too_close_to_tell": 1}, "on_each_pair's_order": {"agree": 0, "disagree": 0, "too_close_to_tell": 1}, "mean_difference": -0.35, "mean_absolute_difference_as_percent_of_the_mean_size": 85.4, "mean_absolute_difference_in_changes_between_members_as_percent_of_their_mean_size": 86.7}, "RPBE against HSE06": {"on_each_member's_sign": {"agree": 2, "disagree": 0}, "on_each_pair's_order": {"agree": 1, "disagree": 0}, "mean_difference": 0.175, "mean_absolute_difference_as_percent_of_the_mean_size": 42.7, "mean_absolute_difference_in_changes_between_members_as_percent_of_their_mean_size": 3.3}}}]}